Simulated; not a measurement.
{"formula": "SrGe3S4", "space_group": "Pm", "property": "phonon spectrum", "method": {"name": "harmonic phonons by finite displacements in r²SCAN", "program": "The DFT code for the forces and phonopy 4.13 for the dynamical matrices, with our own scripts for the force constants, their interpolation and the sums", "known_error": "In our tests of r²SCAN on insulators without moments, the highest optical frequency at Γ, without any longitudinal shift, was typically 1.3% from the measured one (91 crystals) and the entropy at 298 K 1.2% (62), with nine in ten within about 6 and 4%, but one soft polar mode was 30% too low. Those tests had phonopy's usual interpolation, and not this one, which hasn't been tested against measurement. It's least sure for the softest sound waves, which it can make too stiff or too soft, and so for the displacements, above all in layers, chains or molecules."}, "notes": ["The force constants are from frozen waves at 8 distinct wavevectors, on a superlattice that is at least 7 Å across. One further wave was calculated apart, and the interpolation doesn't use it.", "The LO–TO splitting is from Born charges and ε∞ found by perturbation theory with r²SCAN.", "The optical frequencies at Γ are without the shift of the longitudinal modes.", "On a superlattice under 10 Å across the displacements may be off by 5% or more, since it has few of the long waves on which they rest.", "The sums over the modes are given whether or not the crystal survives to each temperature, and leave out anharmonicity and thermal expansion.", "An instability between the calculated wavevectors could be missed, as could a weak one to a uniform strain.", "The Debye temperature is that of a Debye spectrum with the same mean frequency, and can lie far from the usual one, which rests on the sound waves.", "Wavevectors q are in the reciprocal axes of the conventional cell."], "values": {"has_imaginary_modes": false, "highest_frequency_cm-1": 361, "optical_frequencies_at_gamma_cm-1": [48, 60, 69, 74, 84, 100, 111, 126, 130, 178, 184, 198, 214, 221, 222, 255, 259, 270, 283, 312, 356], "highest_longitudinal_frequency_at_gamma_cm-1": 361, "frequencies_at_zone_boundary_cm-1": {"q = (0, 0, 1/2)": [30, 38, 38, 42, 58, 72, 74, 83, 87, 109, 123, 150, 184, 191, 198, 214, 221, 223, 255, 259, 279, 287, 346, 360], "q = (1/2, 0, 0)": [46, 59, 68, 76, 81, 83, 84, 98, 113, 117, 136, 163, 175, 197, 213, 215, 223, 232, 258, 266, 285, 304, 311, 345], "q = (1/2, 1/2, 1/2)": [46, 82, 83, 96, 102, 103, 104, 112, 114, 133, 138, 145, 173, 200, 202, 213, 220, 227, 236, 241, 251, 270, 305, 327], "q = (1/2, 0, 1/2)": [51, 60, 70, 73, 80, 83, 85, 96, 111, 113, 138, 161, 178, 198, 213, 214, 222, 232, 257, 270, 287, 297, 314, 344], "q = (1/2, 1/2, 0)": [60, 70, 82, 88, 96, 108, 111, 114, 118, 129, 136, 145, 171, 198, 201, 218, 221, 231, 236, 242, 249, 269, 298, 329], "q = (0, 1/2, 1/2)": [70, 79, 92, 97, 98, 109, 116, 116, 122, 127, 143, 174, 176, 215, 217, 224, 232, 244, 259, 259, 264, 285, 305, 332], "q = (0, 1/2, 0)": [74, 76, 92, 97, 100, 106, 114, 116, 125, 127, 143, 174, 176, 216, 217, 224, 231, 240, 257, 266, 267, 284, 299, 333]}, "dispersion_cm-1": {"(ζ, 0, 0)": {"ζ = 0": [0, 0, 0, 51, 60, 69, 74, 84, 102, 111, 127, 130, 178, 183, 198, 214, 221, 228, 258, 267, 273, 307, 314, 358], "ζ = 1/8*": [22, 25, 34, 55, 63, 76, 77, 88, 97, 115, 121, 134, 178, 188, 202, 213, 222, 225, 257, 268, 276, 305, 315, 355], "ζ = 1/4*": [39, 44, 54, 67, 70, 81, 85, 91, 97, 116, 131, 137, 177, 196, 208, 213, 220, 225, 256, 269, 280, 303, 314, 349], "ζ = 3/8*": [46, 56, 67, 72, 78, 82, 84, 96, 108, 116, 136, 153, 176, 199, 210, 216, 220, 229, 257, 268, 283, 303, 313, 346], "ζ = 1/2": [46, 59, 68, 76, 81, 83, 84, 98, 113, 117, 136, 163, 175, 197, 213, 215, 223, 232, 258, 266, 285, 304, 311, 345]}, "(0, ζ, 0)": {"ζ = 0": [0, 0, 0, 48, 60, 69, 75, 86, 99, 111, 126, 130, 178, 188, 213, 220, 222, 255, 259, 270, 283, 289, 312, 356], "ζ = 1/8": [30, 34, 45, 57, 67, 78, 80, 94, 104, 113, 125, 129, 174, 207, 213, 226, 227, 253, 255, 269, 278, 291, 310, 351], "ζ = 1/4*": [45, 55, 65, 80, 85, 92, 100, 106, 117, 123, 133, 137, 168, 211, 222, 231, 232, 243, 252, 267, 272, 288, 306, 342], "ζ = 3/8*": [66, 71, 85, 89, 95, 102, 106, 117, 124, 134, 138, 163, 174, 212, 222, 229, 232, 237, 256, 262, 272, 285, 302, 335], "ζ = 1/2": [74, 76, 92, 97, 100, 106, 114, 116, 125, 127, 143, 174, 176, 216, 217, 224, 231, 240, 257, 266, 267, 284, 299, 333]}, "(0, 0, ζ)": {"ζ = 0": [0, 0, 0, 59, 60, 70, 74, 84, 100, 112, 126, 142, 183, 192, 198, 214, 221, 222, 255, 260, 278, 287, 346, 360], "ζ = 1/8*": [9, 11, 17, 56, 59, 71, 74, 85, 98, 111, 125, 144, 183, 192, 198, 214, 221, 222, 255, 260, 279, 287, 346, 360], "ζ = 1/4*": [17, 21, 32, 52, 54, 72, 74, 86, 94, 110, 124, 147, 183, 192, 198, 214, 221, 223, 255, 260, 279, 287, 346, 360], "ζ = 3/8*": [25, 31, 40, 48, 52, 73, 74, 86, 87, 109, 123, 149, 184, 191, 198, 214, 221, 223, 255, 260, 279, 287, 346, 360], "ζ = 1/2": [30, 38, 38, 42, 58, 72, 74, 83, 87, 109, 123, 150, 184, 191, 198, 214, 221, 223, 255, 259, 279, 287, 346, 360]}}, "density_of_states": {"bin_width_cm-1": 20, "percent_of_modes": [0, 1, 6, 8, 10, 12, 9, 3, 5, 1, 8, 12, 7, 6, 3, 4, 3, 2]}, "mean_frequency_cm-1": 173, "mean_frequency_by_element_cm-1": {"Sr": 117, "Ge": 134, "S": 216}, "debye_temperature_of_the_mean_frequency_K": 332, "widest_gap_cm-1": 0, "zero_point_energy_meV_per_atom": 32.1, "vibrational_free_energy_meV_per_atom": {"50 K": 31, "100 K": 27, "200 K": 8, "298 K": -22, "600 K": -158, "1000 K": -397}, "vibrational_entropy_J_per_K_mol_atoms": {"50 K": 4.1, "100 K": 12.0, "200 K": 25.0, "298 K": 34.0, "600 K": 50.8, "1000 K": 63.4}, "isochoric_heat_capacity_J_per_K_mol_atoms": {"50 K": 7.6, "100 K": 15.4, "200 K": 21.5, "298 K": 23.3, "600 K": 24.5, "1000 K": 24.8}, "isochoric_specific_heat_at_298_K_J_per_g_K": 0.429, "mean_on_site_force_constant_N_per_m": {"Sr": 82, "Ge": 102, "S": 99}, "rms_displacement_along_one_axis_at_298_K_Å": {"Sr": 0.102, "Ge": 0.117, "S": 0.111}, "rms_displacement_along_one_axis_at_0_K_Å": {"Sr": 0.044, "Ge": 0.048, "S": 0.056}, "rms_displacement_by_axis_at_298_K_Å": {"Sr": {"a": 0.1, "b": 0.086, "c": 0.118}, "Ge": {"a": 0.12, "b": 0.115, "c": 0.116}, "S": {"a": 0.125, "b": 0.097, "c": 0.11}}}, "structure": {"cell": {"a": 4.3, "b": 3.817, "c": 10.921, "beta": 91.49}, "sites": [["Sr", "1a", 0, 0, 0], ["Ge", "1a", 0.1774, 0, 0.5161], ["Ge", "1b", 0.5338, 0.5, 0.7159], ["Ge", "1b", 0.7737, 0.5, 0.2359], ["S", "1a", 0.4273, 0, 0.2316], ["S", "1a", 0.9023, 0, 0.7154], ["S", "1b", 0.4946, 0.5, 0.9287], ["S", "1b", 0.8477, 0.5, 0.4481]], "relaxed_in": "r²SCAN", "starting_structure": "a calculated one from the Open Quantum Materials Database"}, "ground_state": {"method": "r²SCAN", "program": "dft", "energy_above_hull_meV_per_atom": 103, "magnetic_order": "none"}, "notes_on_the_results": {"notes": ["For the interpolation, each force constant, apart from the dipoles' part, which is summed by Ewald's method, is shared among its pair's periodic images, with weights that fall as the seventh power of their distance, and the shares are then adjusted to meet Born and Huang's conditions of rotational invariance and zero stress. That leaves the modes at the superlattice's own wavevectors as they were calculated.", "Calculated apart, the lowest mode is 30 cm⁻¹ at q = (0, 1/8, 0), where the interpolation gives 25.", "The zone's boundary is listed only where a wave doubles the cell. The softest mode there has 49% of its kinetic energy on Ge, 27% on S and 24% on Sr, and moves the atoms mostly along a.", "The spectrum has no gap wider than 6 cm⁻¹.", "The dispersion's lines are in the reciprocal axes of the conventional cell, and run from Γ up to the wave that doubles the primitive cell. A point with * is interpolated, which is least sure for the lowest branches, and can make a real mode imaginary, or an imaginary one real. At ζ = 0 the longitudinal modes have their shift for that direction. On a superlattice under 10 Å across, a low mode with * can be off by half or more, as one was in our test of HfVGe.", "The remaining notes are on the crystal's structure and ground state.", "At its size, the gap in r²SCAN is typically 20 to 40% too narrow, by our tests, and can be under half the real one."]}, "run_times": {"this_property": ["r²SCAN single point, 34 runs (8 atoms): from 17 s to 22 s (both of those: 128 k-points) on 4 vCPUs (AMD EPYC), summing to 11 min.", "r²SCAN single point, 108 runs: from 9 s (16 atoms, 64 k-points) to 78 s (64 atoms, 21 k-points) on 16 vCPUs (AMD EPYC), summing to 33 min.", "r²SCAN DFPT permittivity and Born charges with their ground state (8 atoms, 120 k-points, 360-point k-mesh for the density and further k-points of its own for the field's response): 70 s on 16 vCPUs (AMD EPYC).", "phonopy, phonon spectrum and thermal properties from given force constants (8 atoms): 2 s on 4 vCPUs (AMD EPYC).", "phonopy, phonon spectrum and thermal properties from given force constants (8 atoms): 8 s on 1 vCPU (Intel Xeon).", "phonopy, phonon density of states from given force constants (8 atoms): 2 s on 1 vCPU (Intel Xeon).", "phonopy, phonon dispersion from given force constants (8 atoms): 1 s on 1 vCPU (Intel Xeon).", "Together these used 9.9 vCPU-hours."]}}